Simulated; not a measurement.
{"formula": "BeZnSi2As4", "space_group": "I-4", "property": "point defect", "of": {"defect": "As vacancy"}, "method": {"name": "r²SCAN supercell at one k-point, searched from several starting structures in PBEsol, corrected for its size, and set against HSE06's band edges", "program": "VASP 6.6.1, with our DFT code for the band edges and the permittivity, and pydefect 0.10.1 for the correction", "known_error": "Seven anion vacancies' levels were 0.6 eV from measured ones on average; formation energies were 0.5 eV off for Schottky and Frenkel pairs, nearly all in halides, and a like calculation of neutral oxygen vacancies was 0.8 eV off."}, "notes": ["Charges from +3 to −1 were calculated, in a supercell of 48 atoms whose images lie 10.2 Å apart. There, at one mean-value k-point, away from Γ, VASP relaxed 13 defect structures with PBEsol, and then, with r²SCAN, the best at each charge that the defect held. A relaxation stops, often at its first step in the second functional, once it is predicted to gain under 4 meV more in the first or 8 meV in the second, and that gain is counted. One that runs out of steps may have up to 50 meV left. The size correction (after Kumagai and Oba) uses a static permittivity of 11.5 to 11.7 by axis.", "The remaining notes are on the crystal's structure and ground state.", "The gap in r²SCAN is typically 20 to 30% too narrow, by our tests."], "caution": "Some of these results are doubtful; see the notes after them.", "values": {"host_band_gap_eV": 1.76, "stable_charges": [1, 0, -1], "transition_levels": [{"charges": "+1/0", "above_valence_band_eV": 0.57, "below_conduction_band_eV": 1.19}, {"charges": "0/-1", "above_valence_band_eV": 0.72, "below_conduction_band_eV": 1.04}], "formation_energy_with_fermi_level_at_valence_band_top_eV": {"+1": 2.06, "0": 2.63, "-1": 3.35}, "formation_energy_with_fermi_level_in_mid_gap_eV": 2.47, "growth_for_these_energies": {"favours_the_defect": "most", "chemical_potentials_from_elements_at_0_K_eV": {"As": -0.56}, "in_equilibrium_with": ["the phases into which the crystal would decompose, in its place", "elemental Si", "elemental Zn", "solid ZnSiAs₂ from the Materials Project"]}, "opposite_growth": {"chemical_potentials_from_elements_at_0_K_eV": {"As": 0.0}, "in_equilibrium_with": ["the phases into which the crystal would decompose, in its place", "elemental As"], "adds_to_formation_energy_eV": 0.56}, "unpaired_electrons": {"+1": 0, "0": 1, "-1": 0}, "capture_of_a_carrier": {"charge_before": 0, "captures": "electron", "zero_phonon_line_eV": 1.04, "relaxation_energy_eV": 0.29, "mean_phonon_energy_meV": 28, "huang_rhys_factor": 10.2, "classical_barrier_to_nonradiative_capture_eV": 0.49, "emission_peak_if_radiative_eV": 0.75, "emission_width_at_300_K_eV": 0.3}}, "structure": {"cell": {"a": 5.464, "c": 10.814}, "sites": [["Be", "2a", 0, 0, 0], ["Zn", "2c", 0, 0.5, 0.25], ["Si", "2b", 0, 0, 0.5], ["Si", "2d", 0, 0.5, 0.75], ["As", "8g", 0.2374, 0.248, 0.8802]], "relaxed_in": "r²SCAN", "starting_structure": "a calculated one from the Open Quantum Materials Database"}, "ground_state": {"method": "r²SCAN", "program": "our DFT code", "energy_above_hull_meV_per_atom": 10, "magnetic_order": "none"}, "notes_on_the_results": {"notes": ["Aligned by the mean electrostatic potential, HSE06's valence-band top lies 0.23 eV below r²SCAN's, and its conduction-band bottom 0.12 eV above r²SCAN's, whose gap is 1.42 eV with the supercell's settings. Unless it is said below, a deep level stays put while those edges move, so its depth changes by that edge's shift.", "At a charge of +1, its nearest Be (at first 2.28 Å away) moves about 0.45 Å outwards, its 2 nearest Si (at first 2.37 Å away) move about 0.2 Å inwards, and its nearest Zn (at first 2.42 Å away) moves about 0.2 Å outwards. At a charge of 0, with one unpaired electron and 42% of the atoms' spin on two Si, its nearest Be (at first 2.28 Å away) moves about 0.45 Å outwards, its 2 nearest Si (at first 2.37 Å away) move about 0.2 Å inwards, and its nearest Zn (at first 2.42 Å away) moves about 0.75 Å inwards. At a charge of −1, one Zn atom nearby moves 1.3 Å towards the site, and then has 2 Si at 2.52 to 2.62 Å and 2 As at 2.63 to 2.97 Å.", "These energies put the crystal 10 meV per atom above its competing phases of other formulas, which is within the functional's error, so it is taken as level with them, which narrows the chemical potentials' range or fixes them.", "At a charge of 0 the defect can capture an electron from the conduction-band bottom, which frees 1.04 eV. The atoms then move, by 4.6 amu^½ Å in mass-weighted distance, and give 0.29 eV to phonons, so the emission peaks at 0.75 eV. Of that relaxation, 0.04 eV is the correction for the cell's size, mostly for the ions' polarisation beyond it. The motion and its forces are only those within the cell. By the forces that set off that motion, the phonons' mean energy is 28 meV, and so the Huang–Rhys factor is 10. That makes the band 0.21 eV wide at half its height in the cold, and 0.30 eV at 300 K. The two states' parabolas cross 0.49 eV up, which is the classical barrier to capture without light. Any error in HSE06's gap passes into these energies. Stiff modes rule the phonons' mean energy, so the Huang–Rhys factor is a lower bound. In our tests in GaN, this method's emission peaks were 0.15 to 0.9 eV too low.", "The charge 0 is stable by only 0.07 eV, which is within this method's error, so it may not be stable at all. Only the nearest neighbours are listed, so longer bonds may be left out."]}, "run_times": {"this_property": ["Our DFT code, r²SCAN single point (8 atoms, 75 k-points): 8 s on 4 vCPUs (AMD EPYC).", "Our DFT code, HSE06 single point with band energies (8 atoms, 5×5×5 k-mesh, bands at 4 k-points): 80 s on 16 vCPUs (AMD EPYC).", "Our DFT code, r²SCAN single point with band energies (8 atoms, 128 k-points, bands at 4 k-points): 11 s on 4 vCPUs (AMD EPYC).", "Our DFT code, r²SCAN DFPT Γ-point phonons, permittivity and Born charges with their ground state (8 atoms, 128 k-points, 432-point k-mesh for the density and further k-points of its own for the field's response): 55 s on 16 vCPUs (AMD EPYC).", "pydefect, finite-size charge corrections, 14 runs: 2 to 3 s each on 4 vCPUs (AMD EPYC), summing to 38 s.", "Its runs, timed or not, include those on the perfect crystal, and any on an element, but not those behind its hull of competing phases."]}}